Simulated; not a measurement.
{"formula": "BiI3", "space_group": "P-31m", "property": "infrared spectrum", "method": {"name": "r²SCAN+rVV10, from the harmonic vibrations at Γ and the Born charges, with the response to a field in r²SCAN", "program": "dft", "known_error": "In our tests of r²SCAN on 200 measured infrared and Raman lines of 41 crystals, half of the frequencies were within 1.6% and nine in ten within 7%, soft ones worst, but no intensity was compared with a measurement."}, "notes": ["By symmetry, the optical modes are 2A1g + 4Eg, seen in Raman spectra alone; 2A2u + 3Eu, seen in infrared spectra alone; and A1u + 2A2g, seen in neither.", "Only a few kinds of bond are examined in naming a mode's motion, so it may also stretch others.", "The lines are at their harmonic, transverse frequencies. Stability away from Γ wasn't calculated. Intensities are areas, averaged over directions and for a mole of the formula as it's written. A relative one has the largest as 100, and is null where symmetry forbids the line. Brackets give the direction of the field that is absorbed. Only the main shares of the kinetic energy are given.", "The remaining notes are on the crystal's structure and ground state.", "Without spin–orbit coupling, the gap in r²SCAN+rVV10 of a compound of Pb, Bi or Po can be far wider than the real one, as it is in PbTe and Bi₂Te₃.", "With spin–orbit coupling a gap in r²SCAN+rVV10 is usually too narrow, so it needn't be nearer the real one than the gap without."], "caution": "Some of these results are doubtful; see the notes after them.", "values": {"infrared_active_lines": 5, "strongest_line_cm-1": 81, "its_intensity_km_per_mol": 429, "total_intensity_km_per_mol": 544, "highest_polar_longitudinal_frequency_cm-1": 151, "lines": [{"frequency_cm-1": 35, "symmetry": "A2g", "relative_intensity": null, "raman_active": false, "kinetic_energy": "Bi 73%, I 27%"}, {"frequency_cm-1": 37, "symmetry": "A2u (∥ c)", "relative_intensity": 0, "raman_active": false, "kinetic_energy": "I 93%"}, {"frequency_cm-1": 45, "symmetry": "Eg", "relative_intensity": null, "raman_active": true, "kinetic_energy": "I 99%"}, {"frequency_cm-1": 48, "symmetry": "Eu (⊥ c)", "relative_intensity": 1, "raman_active": false, "kinetic_energy": "I 88%"}, {"frequency_cm-1": 55, "symmetry": "Eg", "relative_intensity": null, "raman_active": true, "kinetic_energy": "I 57%, Bi 43%"}, {"frequency_cm-1": 58, "symmetry": "A1g", "relative_intensity": null, "raman_active": true, "kinetic_energy": "I 100%"}, {"frequency_cm-1": 65, "symmetry": "A2g", "relative_intensity": null, "raman_active": false, "kinetic_energy": "I 73%, Bi 27%", "motion": "stretches Bi–I"}, {"frequency_cm-1": 81, "symmetry": "Eu (⊥ c)", "relative_intensity": 100, "raman_active": false, "kinetic_energy": "I 56%, Bi 44%", "motion": "stretches Bi–I"}, {"frequency_cm-1": 96, "symmetry": "Eg", "relative_intensity": null, "raman_active": true, "kinetic_energy": "I 96%"}, {"frequency_cm-1": 105, "symmetry": "Eu (⊥ c)", "relative_intensity": 12, "raman_active": false, "kinetic_energy": "I 91%", "motion": "stretches Bi–I"}, {"frequency_cm-1": 108, "symmetry": "A1u", "relative_intensity": null, "raman_active": false, "kinetic_energy": "I 100%"}, {"frequency_cm-1": 112, "symmetry": "A1g", "relative_intensity": null, "raman_active": true, "kinetic_energy": "I 100%"}, {"frequency_cm-1": 116, "symmetry": "Eg", "relative_intensity": null, "raman_active": true, "kinetic_energy": "Bi 51%, I 49%", "motion": "stretches Bi–I"}, {"frequency_cm-1": 139, "symmetry": "A2u (∥ c)", "relative_intensity": 14, "raman_active": false, "kinetic_energy": "Bi 58%, I 42%", "motion": "stretches Bi–I"}]}, "structure": {"cell": {"a": 7.532, "c": 7.001}, "sites": [["Bi", "2c", "1/3", "2/3", 0], ["I", "6k", 0.3336, 0, 0.2572]], "relaxed_in": "r²SCAN+rVV10", "starting_structure": "a calculated one from the Materials Project"}, "ground_state": {"method": "r²SCAN+rVV10", "program": "dft", "energy_above_hull_meV_per_atom": 0, "magnetic_order": "none"}, "notes_on_the_results": {"notes": ["The Born charges, as means over directions and each element's atoms, are 4.52 for Bi and −1.51 for I. A line's dipole needn't follow from the mean Born charges, since their principal values run from 2.67 to 5.45 for Bi and from −2.73 to −0.17 for I.", "Spin–orbit coupling more than halves the gap in r²SCAN+rVV10, so these values, which leave it out, may be far off."]}, "run_times": {"this_property": ["r²SCAN+rVV10 finite-difference Γ-point phonons with their ground state (8 atoms, 4×4×4 k-mesh): 22 s on 16 vCPUs (AMD EPYC).", "r²SCAN DFPT permittivity and Born charges with their ground state (8 atoms, 4×4×4 k-mesh, further k-points of its own for the field's response): 29 s on 16 vCPUs (AMD EPYC).", "Together these used 14 vCPU-minutes."]}}